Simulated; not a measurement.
{"material": "amorphous SiO₂/largely crystalline HfO₂ with an oxide layer of 75% Pm and 25% Mg", "family": "dipole layers between amorphous silica and largely crystalline hafnia", "design": {"dopant": "Pm", "codopant": "Mg", "share": 25}, "added_cations_1e14_per_cm2": {"Mg": 1.81, "Pm": 5.44}, "method": "Learned potentials made this structure. NEP89 quenched the two films, and PET-MAD relaxed them, and then, with every mass set to 25 u, melted the middle of the stack at 5000 K, held it at 3200 K for 4.5 ps, cooled it to 1400 K in 9 ps and then to 100 K, and relaxed it. r²SCAN in our DFT code at 500 eV (PAW, Γ point, dipole correction) then relaxed it for up to 12 steps, towards 0.12 eV/Å. Atoms tagged 0 stayed where the potentials put them, and those tagged 2 moved as one body. The undoped stacks' and crystalline oxides' values were calculated beforehand in our DFT code, with the same PAW files. A threshold shift is the vacuum step of a blank, which is the same stack with a layer of HfO₂, less this stack's. The learned potential is poor for open 4f shells, so it melted La in place of Pm, and only the DFT relaxation tells the two apart. There Pm is trivalent, with its 4f electrons held in the core, so their levels are left out of the gap.", "check_against_measurements": "This method missed its check: for six elements, differences between mean shifts were 0.32 V off, where 0.25 was allowed and predicting no change gives 0.44. That supports a large change's direction, and not its size. The other quantities are unchecked. No measured shift was compared for Pm.", "limits": "There is no silicon channel, gate metal or fixed charge, and the layer was put at the interface by hand. The potentials have no explicit long-range electrostatics. PET-MAD's energies favour large dipoles more than r²SCAN's do, so it probably exaggerates differences between layers. The slab's free faces can set its gap. The melt's height is fixed by an assumed volume for each oxide, which the added thickness mostly repeats.", "note": "This is one small glass. Its step scatters from glass to glass by 0.6 to 1.2 V, depending on the layer, so only the mean of many is a prediction. A state's shares are as our DFT code divides it among the atoms, and another division would give other shares.", "caution": "Some of these results are doubtful; see the notes after them.", "zero_of_the_shifts": "The blank only adds HfO₂ to HfO₂, which should shift nothing, yet its vacuum step lies 0.26 ± 0.05 V from that of the stack with no layer, for an unknown cause. So the zero of these shifts is unsure by about that much, and those from the blank were mostly more negative than the measured ones.", "threshold_shift_of_all_cells_V": {"mean": -0.619, "standard_error": 0.078, "cells": 128, "mean_from_the_stack_with_no_layer": -0.355}, "r2SCAN": {"vacuum_step_hafnia_less_silica_eV": -1.904, "slab_gap_eV": 3.553, "highest_filled_state_shares": {"Si": 0.05, "O": 0.94, "Hf": 0.0, "Pm": 0.0, "Mg": 0.0}, "lowest_empty_state_shares": {"Si": 0.0, "O": 0.42, "Hf": 0.57, "Pm": 0.01, "Mg": 0.01}, "threshold_shift_V": 1.053, "largest_force_left_eV_per_angstrom": 0.445, "dopants": {"Mg": {"effective_coordination_number": 4.24, "oxygen_bond_angstrom": 2.069, "share_of_its_oxygens_on_Si": 0.5, "share_of_its_oxygens_on_Hf": 0.6}, "Pm": {"effective_coordination_number": 5.29, "oxygen_bond_angstrom": 2.379, "share_of_its_oxygens_on_Si": 0.55, "share_of_its_oxygens_on_Hf": 0.58}}, "Si_O_Si_bridges": 40, "oxygens_on_one_Si": 16, "O_O_bonds": 0}, "structure_from_the_learned_potentials": {"cell_angstrom": [10.5, 10.5, 29.0], "elements": "Si O Si O O O O O O Si O O O O Si Si O Si O Si O O O O Si O Si Si O O Si O O Si Si Si O O O Si O Si O O O Si Si Si Si O O O O O O O O O O O Si Si O O Si O O Si O O O O O O O Hf Hf O O Hf O O O Hf O O Hf O Hf O O Hf O Hf O O Hf Hf O O Hf O O Hf O O O O Hf Hf Hf O O O O O Hf O Hf O O O O O O O O Hf Hf O O O Hf Hf Hf O O O O O O Hf Hf O O Pm O O O O Mg O Mg Pm O Pm Pm Pm Pm O O O O", "tags": "0001010000110101000111100111100111110110010100100001100100011101111000111121211111212121212121111122121121212222111221222221121112212212122212221111111111111111111", "positions_angstrom": [[9.522, 5.212, 6.444], [1.116, 10.161, 7.654], [8.882, 2.516, 6.437], [10.5, 8.018, 12.417], [2.77, 6.05, 5.611], [8.372, 3.132, 12.418], [8.828, 3.955, 5.66], [6.67, 3.954, 9.01], [2.35, 8.626, 5.729], [1.227, 9.735, 6.064], [4.47, 9.314, 19.196], [10.068, 5.357, 12.276], [7.623, 1.512, 6.17], [4.534, 8.171, 10.248], [9.323, 7.994, 6.383], [3.388, 4.414, 9.169], [2.025, 3.406, 5.349], [4.542, 7.228, 8.894], [2.175, 1.933, 7.399], [3.227, 0.494, 10.914], [6.88, 9.371, 10.274], [0.673, 1.239, 9.75], [2.744, 1.919, 11.626], [5.944, 7.46, 8.075], [6.15, 8.318, 6.696], [4.77, 0.136, 11.187], [9.355, 6.878, 12.135], [10.099, 7.837, 9.517], [3.07, 0.492, 9.312], [8.635, 5.38, 7.811], [1.447, 2.0, 5.942], [9.593, 9.384, 9.977], [6.273, 2.331, 10.966], [9.857, 9.799, 15.341], [9.575, 3.954, 11.666], [1.958, 3.346, 11.529], [1.71, 0.561, 5.221], [4.29, 3.126, 9.489], [9.759, 3.206, 15.743], [3.375, 7.465, 6.179], [9.518, 6.581, 5.601], [7.456, 1.831, 11.945], [7.717, 8.217, 6.276], [4.201, 5.774, 9.562], [3.365, 7.484, 7.805], [2.111, 4.739, 6.325], [4.939, 6.649, 17.706], [8.258, 4.146, 8.786], [6.875, 0.624, 7.336], [3.033, 4.495, 7.62], [9.944, 7.774, 7.889], [8.396, 0.915, 10.867], [0.377, 2.956, 11.812], [5.924, 9.937, 6.788], [8.842, 2.826, 8.035], [1.116, 7.56, 9.91], [4.935, 7.755, 5.724], [0.576, 4.932, 6.823], [10.242, 9.147, 5.695], [2.3, 9.863, 11.65], [8.185, 10.167, 9.781], [5.815, 2.669, 9.457], [5.98, 1.523, 8.328], [9.068, 6.985, 10.482], [5.521, 9.18, 11.166], [9.063, 4.183, 10.168], [0.122, 0.396, 14.373], [1.67, 0.915, 8.552], [10.326, 1.927, 6.065], [8.086, 10.448, 8.181], [2.1, 4.178, 10.132], [2.772, 7.178, 14.242], [3.666, 1.505, 17.649], [4.883, 5.386, 13.702], [1.442, 4.693, 23.774], [10.271, 4.918, 16.593], [8.447, 6.138, 22.244], [0.038, 8.344, 15.243], [8.414, 6.442, 20.094], [10.244, 3.084, 19.794], [8.266, 5.508, 16.852], [2.385, 4.417, 12.652], [6.69, 2.302, 21.768], [10.255, 7.249, 19.434], [1.435, 2.249, 23.711], [8.537, 0.775, 20.124], [3.19, 3.545, 23.35], [1.387, 1.082, 20.034], [6.692, 3.552, 23.355], [9.966, 4.915, 18.773], [4.945, 9.943, 23.771], [2.134, 5.158, 18.712], [10.189, 7.545, 21.753], [3.121, 2.187, 19.599], [10.221, 10.369, 16.875], [0.991, 8.934, 19.444], [1.699, 7.643, 15.892], [3.083, 5.091, 14.359], [6.695, 10.272, 21.958], [8.448, 9.95, 23.769], [7.723, 5.029, 18.727], [3.195, 5.016, 21.959], [8.235, 3.469, 19.952], [4.523, 9.999, 17.217], [10.191, 10.271, 21.947], [8.994, 8.779, 18.879], [3.19, 2.295, 21.763], [1.202, 5.61, 15.354], [4.945, 0.886, 22.249], [10.195, 8.799, 23.337], [1.442, 0.883, 22.236], [10.184, 2.299, 21.757], [3.793, 3.936, 18.706], [7.117, 1.014, 13.248], [3.471, 6.761, 18.428], [8.443, 2.257, 23.72], [4.945, 6.134, 22.247], [4.934, 1.446, 20.178], [3.196, 8.797, 23.341], [6.705, 7.55, 21.762], [3.198, 7.543, 21.758], [3.197, 10.268, 21.95], [4.939, 4.695, 23.779], [4.799, 5.472, 16.566], [6.174, 3.254, 15.535], [1.444, 7.502, 23.706], [5.601, 0.101, 15.642], [4.664, 3.358, 16.824], [10.197, 10.422, 18.965], [8.454, 7.506, 23.719], [6.694, 5.022, 21.965], [8.269, 9.817, 15.101], [8.443, 0.89, 22.242], [1.444, 6.129, 22.24], [6.825, 1.908, 19.554], [4.938, 2.252, 23.724], [2.81, 9.194, 16.567], [4.95, 7.503, 23.717], [8.444, 4.7, 23.775], [10.194, 5.016, 21.955], [10.147, 1.905, 18.261], [6.7, 8.8, 23.347], [10.19, 3.546, 23.346], [1.446, 9.943, 23.761], [6.633, 0.456, 18.162], [6.796, 5.505, 14.608], [3.206, 3.375, 15.451], [5.72, 8.695, 12.649], [6.04, 6.258, 18.871], [1.362, 3.888, 17.373], [2.864, 8.278, 19.77], [0.8, 6.725, 17.636], [6.51, 9.788, 14.041], [1.109, 1.892, 16.132], [1.661, 3.7, 20.062], [7.53, 1.486, 15.955], [2.247, 7.487, 11.831], [0.169, 0.252, 11.856], [6.722, 8.706, 19.477], [5.497, 8.05, 17.104], [6.45, 3.345, 18.183], [1.475, 6.398, 20.19], [8.096, 6.754, 13.116]]}, "structure_after_r2SCAN": {"cell_angstrom": [10.5, 10.5, 29.0], "elements": "Si O Si O O O O O O Si O O O O Si Si O Si O Si O O O O Si O Si Si O O Si O O Si Si Si O O O Si O Si O O O Si Si Si Si O O O O O O O O O O O Si Si O O Si O O Si O O O O O O O Hf Hf O O Hf O O O Hf O O Hf O Hf O O Hf O Hf O O Hf Hf O O Hf O O Hf O O O O Hf Hf Hf O O O O O Hf O Hf O O O O O O O O Hf Hf O O O Hf Hf Hf O O O O O O Hf Hf O O Pm O O O O Mg O Mg Pm O Pm Pm Pm Pm O O O O", "tags": "0001010000110101000111100111100111110110010100100001100100011101111000111121211111212121212121111122121121212222111221222221121112212212122212221111111111111111111", "positions_angstrom": [[9.522, 5.212, 6.444], [1.116, 10.161, 7.654], [8.882, 2.516, 6.437], [10.5, 8.078, 12.28], [2.77, 6.05, 5.611], [8.337, 3.111, 12.374], [8.828, 3.955, 5.66], [6.67, 3.954, 9.01], [2.35, 8.626, 5.729], [1.227, 9.735, 6.064], [5.111, 9.034, 18.662], [9.631, 5.386, 12.472], [7.623, 1.512, 6.17], [4.501, 8.229, 10.188], [9.323, 7.994, 6.383], [3.393, 4.406, 9.156], [2.025, 3.406, 5.349], [4.542, 7.228, 8.894], [2.175, 1.933, 7.399], [3.216, 0.502, 10.897], [6.904, 9.451, 10.293], [0.681, 1.303, 9.727], [2.696, 1.914, 11.606], [5.944, 7.46, 8.075], [6.15, 8.318, 6.696], [4.742, 0.137, 11.214], [9.277, 7.028, 12.104], [10.122, 7.788, 9.508], [3.075, 0.5, 9.296], [8.635, 5.38, 7.811], [1.447, 2.0, 5.942], [9.623, 9.353, 9.961], [6.314, 2.221, 10.968], [10.601, 9.583, 14.929], [9.534, 3.981, 11.662], [1.957, 3.356, 11.406], [1.71, 0.561, 5.221], [4.318, 3.144, 9.542], [10.451, 3.128, 14.983], [3.375, 7.465, 6.179], [9.518, 6.581, 5.601], [7.584, 1.714, 11.829], [7.717, 8.217, 6.276], [4.18, 5.781, 9.572], [3.365, 7.484, 7.805], [2.111, 4.739, 6.325], [5.53, 6.475, 16.966], [8.258, 4.146, 8.786], [6.875, 0.624, 7.336], [3.033, 4.495, 7.62], [9.944, 7.774, 7.889], [8.531, 1.02, 10.634], [0.379, 3.083, 11.812], [5.924, 9.937, 6.788], [8.842, 2.826, 8.035], [1.119, 7.406, 9.88], [4.935, 7.755, 5.724], [0.576, 4.932, 6.823], [10.242, 9.147, 5.695], [2.251, 9.864, 11.56], [8.228, 10.161, 9.742], [5.834, 2.655, 9.477], [5.98, 1.523, 8.328], [9.034, 6.973, 10.462], [5.514, 9.194, 11.133], [9.085, 4.229, 10.159], [0.614, 0.317, 13.958], [1.67, 0.915, 8.552], [10.326, 1.927, 6.065], [8.086, 10.448, 8.181], [2.018, 4.064, 9.948], [3.413, 7.001, 13.826], [4.264, 1.377, 17.061], [5.488, 4.938, 13.053], [1.984, 4.605, 23.093], [10.806, 4.755, 15.989], [8.989, 6.05, 21.563], [0.948, 8.226, 14.719], [8.892, 6.378, 19.41], [10.822, 2.963, 19.033], [8.739, 5.251, 16.185], [2.546, 4.511, 12.36], [7.232, 2.214, 21.087], [10.781, 7.184, 18.829], [1.977, 2.162, 23.03], [9.069, 0.642, 19.496], [3.732, 3.457, 22.669], [1.879, 1.077, 19.296], [7.234, 3.464, 22.674], [10.406, 4.813, 18.129], [5.487, 9.856, 23.09], [2.636, 5.051, 18.041], [10.731, 7.457, 21.072], [3.656, 2.157, 18.954], [11.126, 10.154, 16.391], [1.538, 8.845, 18.927], [2.511, 7.466, 15.573], [3.741, 4.946, 13.864], [7.237, 10.184, 21.276], [8.99, 9.862, 23.087], [8.238, 4.859, 18.094], [3.737, 4.928, 21.278], [8.806, 3.326, 19.316], [5.184, 9.883, 16.733], [10.733, 10.183, 21.266], [9.543, 8.692, 18.233], [3.732, 2.207, 21.082], [1.996, 5.407, 15.108], [5.487, 0.799, 21.567], [10.737, 8.711, 22.656], [1.984, 0.796, 21.555], [10.726, 2.211, 21.076], [4.303, 3.866, 18.02], [7.68, 0.657, 13.013], [3.93, 6.62, 17.373], [8.985, 2.169, 23.039], [5.487, 6.046, 21.566], [5.458, 1.348, 19.514], [3.738, 8.709, 22.66], [7.247, 7.462, 21.081], [3.74, 7.456, 21.077], [3.739, 10.18, 21.269], [5.481, 4.608, 23.098], [5.53, 5.273, 15.833], [6.726, 2.907, 14.956], [1.986, 7.414, 23.025], [6.245, -0.25, 15.121], [5.227, 3.123, 16.211], [10.736, 10.318, 18.385], [8.996, 7.418, 23.038], [7.236, 4.935, 21.284], [9.006, 9.495, 14.827], [8.985, 0.803, 21.561], [1.986, 6.042, 21.559], [7.376, 1.759, 18.922], [5.48, 2.164, 23.043], [3.461, 9.15, 16.109], [5.492, 7.415, 23.036], [8.986, 4.612, 23.094], [10.736, 4.929, 21.273], [10.422, 1.733, 17.54], [7.242, 8.712, 22.666], [10.732, 3.458, 22.665], [1.988, 9.856, 23.08], [7.159, 0.264, 17.573], [7.367, 5.003, 14.078], [3.69, 3.194, 14.946], [5.714, 8.59, 12.544], [6.486, 6.082, 18.256], [1.701, 3.582, 17.004], [3.403, 8.192, 19.155], [1.248, 6.627, 17.102], [7.214, 9.028, 13.755], [1.63, 1.767, 15.576], [2.206, 3.666, 19.487], [8.011, 1.072, 15.381], [2.224, 7.626, 11.808], [0.147, 0.239, 11.681], [7.311, 8.391, 18.8], [6.163, 7.886, 16.499], [6.959, 3.214, 17.6], [2.086, 6.327, 19.509], [8.076, 7.229, 13.13]]}, "notes_on_the_results": {"known_limit": "Where our DFT code holds a lanthanide's 4f shell in the core, it uses pslibrary's PAW files with an added f projector. That projector was set by agreement with VASP, so a repeat in VASP isn't wholly independent. "}, "run_times": ["melt and quench of 2 cells with the learned potential PET-MAD, 64 runs (163 atoms): 2,687 to 6,973 s each on 4 vCPUs (AMD EPYC, Intel Xeon).", "r²SCAN relaxation in our DFT code, 128 runs (163 atoms): 160 to 1,145 s each on 16 vCPUs (AMD EPYC, Intel Xeon).", "HSE06 single point in our DFT code, 4 runs (163 atoms): 549 to 961 s each on 16 vCPUs (AMD EPYC, Intel Xeon)."]}